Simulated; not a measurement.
{"formula": "Ba2LaInTe4", "space_group": "P2/m", "property": "band gap", "method": {"name": "HSE06, without phonons or spin–orbit coupling, but for the values that name the coupling", "program": "dft", "known_error": "In our tests on 27 semiconductors to which it gave under 1 eV, HSE06 missed the measured gap by 0.2 eV on average."}, "notes": ["HSE06's band edges were sought on its k-mesh, at points where the ground state's bands lie at or near their edges, and where its own levels pointed to a narrower gap. So a place that symmetry doesn't fix is usually taken from those bands, and is only rough.", "The change that spin–orbit coupling makes to the gap is from HSE06 made self-consistent with it.", "Coordinates of k are in the reciprocal axes of the conventional cell."], "values": {"band_gap_eV": 0.43, "gap_type": "indirect", "valence_top_at": "zone-boundary point k = (0, 0, 0.5)", "conduction_bottom_at": "Γ", "least_direct_gap_eV": 1.02, "least_direct_gap_at": "near k = (0.19, 0, −0.43)", "band_gap_with_spin_orbit_eV": 0.39, "least_direct_gap_with_spin_orbit_eV": 0.99}, "structure": {"cell": {"a": 8.156, "b": 4.807, "c": 8.488, "beta": 108.87}, "sites": [["Ba", "1a", 0, 0, 0], ["Ba", "1f", 0, 0.5, 0.5], ["La", "1e", 0.5, 0.5, 0], ["In", "1g", 0.5, 0, 0.5], ["Te", "2m", 0.2714, 0, 0.764], ["Te", "2n", 0.2665, 0.5, 0.242]], "relaxed_in": "r²SCAN+rVV10", "starting_structure": "a calculated one from the Alexandria database"}, "ground_state": {"method": "r²SCAN+rVV10", "program": "dft", "energy_above_hull_meV_per_atom": 97, "band_gap_eV": 0.19, "band_gap_with_spin_orbit_eV": 0.16, "magnetic_order": "none"}, "run_times": {"this_property": ["HSE06 single point with band energies, 2 runs (8 atoms): 12 s (12 k-points, bands at 2 k-points) and 24 s (54 k-points, bands at 5 k-points) on 16 vCPUs (AMD EPYC).", "HSE06+SOC single point with band energies (8 atoms, 12 k-points, bands at 2 k-points): 59 s on 16 vCPUs (AMD EPYC).", "Together these used 25 vCPU-minutes."]}}